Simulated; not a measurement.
{"material": "amorphous As₁₈Ge₁₄Ga₆Se₆₂", "family": "infrared chalcogenide glasses", "design": {"base": "Se", "second": "Ga", "second_percent": 6, "third": "As", "third_percent": 18, "fourth": "Ge", "fourth_percent": 14}, "nominal_atomic_percent": {"As": 18.0, "Ga": 6.0, "Ge": 14.0, "Se": 62.0}, "method": "One cell of this glass, which learned potentials quenched from the melt and DFT then relaxed. One cell's values scatter about the glass's. The melts were cooled under a load, which was chosen to bring six trial glasses near their measured densities. So fast a quench leaves more disorder than a real glass has, and the composition may really crystallise or unmix. VASP then calculated the cells in r²SCAN+rVV10 at one k-point, without spin. A learned potential proposes how the ions follow a strain or a field, and directions in which it slides are pinned. That can leave one cell's modulus a fifth too high. The moduli are Voigt's averages, an upper bound. Neighbours are counted within 0.4 Å of the sum of their covalent radii but not across four-membered rings, and their means are over the atoms. The mean bond length averages each kind of bond's median. The formation energy is from the elements' crystals and molecules, with no correction. The electrons' responses are plain r²SCAN's. The spectrum is of independent electrons on a finer mesh, with the empty bands raised by HSE06's shift. Tauc's line is fitted where α is 100,000 to 400,000 per cm. The index is at 1550 nm, from that spectrum alone. The index leaves out the defects' absorption, below the Tauc gap or under 0.25 eV in r²SCAN. A nearly gapless cell's index can be a fifth from the others'.", "check_against_measurements": {"summary": "Against measurements on chalcogenide films and glasses, this method's mean error, and its root-mean-square error in a change, were: density 3% low and 4% (32 cases, and 1 with no value); Young's modulus 14% low and 20% (32 cases); index 7% high and 11% (18 cases); dielectric constant κ 4% high and 24% (8 cases, and 2 with no value); Tauc gap 22% low and 29% (27 cases). Over amorphous materials of all sorts, they were 1% high and 2% for 50 bond lengths, and 1% high and 13% for 53 coordination numbers. Between like materials the Tauc gap did no better than predicting no change. There were too few cases to judge dielectric constant κ. No formation energy or thermal conductivity was compared.", "properties": {"density": {"bar": "met", "least_change_taken_as_resolved": "10%"}, "Young's modulus": {"bar": "missed, with an error in a change of 20%, against a bar of 13% and 44% for predicting no change", "least_change_taken_as_resolved": "22%"}, "refractive index": {"bar": "missed, with an error in a change of 11%, against a bar of 3.5% and 22% for predicting no change", "least_change_taken_as_resolved": "13%"}, "mean bond length": {"bar": "missed, with an error in a change of 2.7% among films, against a bar of 2% and 22% for predicting no change", "least_change_taken_as_resolved": "4%"}, "mean coordination number": {"bar": "missed, with an error in a change of 13% (15% among films), against a bar of 10% and 69% for predicting no change", "least_change_taken_as_resolved": "17%"}}, "failed": {"Tauc gap, between like materials": "an error in a change of 29%, against a bar of 9% and 24% for predicting no change"}}, "atoms_in_the_cell": {"As": 18, "Ga": 6, "Ge": 14, "Se": 62}, "density_g_per_cm3": 4.416, "youngs_modulus_gpa": 20.009, "mean_coordination": 2.62, "mean_bond_length_angstrom": 2.404, "formation_energy_ev_per_atom": -0.188, "static_dielectric_constant": 10.697, "refractive_index": 2.673, "tauc_gap_ev": 1.484, "bulk_modulus_gpa": 15.333, "shear_modulus_gpa": 7.801, "electronic_dielectric_constant": 7.085, "hse06_gap_between_levels_at_gamma_ev": 1.149, "failures": [], "structure_from_the_learned_potential": {"cubic_cell_side_angstrom": 14.161, "positions_angstrom": {"As": [[8.74, 6.893, 10.394], [0.086, 3.422, 6.241], [4.812, 13.043, 11.081], [12.696, 8.557, 8.376], [13.253, 6.235, 7.562], [11.136, 11.942, 12.41], [13.779, 3.236, 0.801], [5.581, 1.268, 11.207], [1.317, 10.852, 7.857], [13.563, 6.325, 1.87], [2.148, 1.238, 12.937], [8.66, 1.847, 0.399], [9.403, 9.112, 7.759], [12.082, 9.263, 0.798], [10.802, 1.271, 13.417], [9.868, 12.83, 8.601], [4.606, 10.046, 13.063], [6.924, 1.168, 4.838]], "Ga": [[8.614, 3.088, 10.883], [5.099, 6.685, 12.237], [8.67, 8.447, 0.142], [4.144, 12.745, 4.837], [6.561, 13.434, 1.789], [11.944, 11.411, 6.43]], "Ge": [[7.056, 11.193, 3.717], [2.608, 6.749, 0.626], [6.216, 7.448, 6.379], [1.261, 10.258, 0.048], [2.61, 4.312, 12.331], [6.354, 4.248, 5.027], [13.141, 3.092, 3.209], [10.057, 11.159, 2.031], [13.406, 13.317, 0.175], [3.208, 9.297, 5.528], [11.498, 4.72, 9.748], [3.515, 13.793, 8.357], [11.9, 0.712, 5.957], [3.143, 5.638, 6.014]], "Se": [[5.0, 0.468, 3.322], [2.649, 11.494, 12.745], [4.392, 4.806, 10.873], [1.703, 12.638, 9.43], [5.188, 8.486, 4.512], [7.285, 7.908, 2.036], [2.187, 3.886, 7.332], [9.695, 13.365, 11.194], [12.52, 5.34, 3.756], [8.827, 10.813, 14.121], [0.685, 1.009, 0.833], [13.838, 5.114, 9.606], [9.229, 10.219, 9.955], [0.19, 11.714, 1.631], [11.272, 9.892, 11.096], [7.221, 0.068, 13.827], [13.429, 13.016, 12.033], [4.844, 6.064, 0.406], [12.582, 12.951, 4.753], [7.864, 6.019, 5.511], [10.889, 6.356, 11.336], [13.355, 8.566, 2.713], [2.703, 8.985, 1.418], [5.515, 12.609, 8.843], [11.185, 2.24, 4.261], [1.322, 6.248, 12.864], [2.963, 0.187, 6.18], [10.92, 2.547, 10.363], [1.642, 7.452, 5.525], [13.584, 1.486, 7.509], [5.583, 11.251, 1.896], [11.358, 13.962, 1.161], [6.173, 11.878, 5.781], [13.71, 9.027, 13.115], [2.451, 11.095, 4.21], [11.583, 3.467, 14.12], [6.045, 2.546, 6.619], [6.301, 11.555, 12.127], [9.51, 11.044, 6.323], [4.685, 6.235, 7.703], [7.0, 8.935, 8.056], [12.201, 12.428, 8.604], [3.48, 2.893, 14.044], [4.281, 4.857, 4.063], [9.812, 0.678, 7.078], [4.09, 8.579, 11.254], [10.989, 5.406, 7.522], [8.602, 12.987, 3.168], [0.891, 2.789, 11.635], [7.501, 1.222, 9.844], [3.593, 10.065, 7.717], [8.569, 9.273, 3.484], [7.807, 4.905, 9.517], [3.744, 1.647, 9.645], [10.791, 7.325, 0.395], [1.638, 5.58, 2.426], [8.086, 3.671, 13.154], [12.93, 9.257, 6.108], [0.605, 9.177, 9.442], [7.58, 6.991, 12.562], [0.973, 2.402, 4.255], [7.546, 3.022, 3.405]]}}, "structure_relaxed_by_dft": {"cubic_cell_side_angstrom": 14.241, "positions_angstrom": {"As": [[8.981, 6.937, 10.553], [14.22, 3.533, 5.994], [4.662, 13.108, 11.057], [12.731, 8.506, 8.635], [13.396, 6.254, 7.665], [11.412, 11.753, 12.85], [13.848, 2.944, 0.574], [5.324, 1.27, 11.211], [1.259, 10.926, 7.874], [13.725, 6.336, 1.704], [2.636, 1.278, 13.244], [8.53, 1.921, 0.521], [9.251, 9.329, 8.226], [12.15, 9.278, 0.988], [10.591, 0.85, 13.635], [9.761, 13.174, 8.34], [4.602, 10.161, 13.157], [6.814, 1.218, 4.758]], "Ga": [[8.561, 3.153, 11.024], [5.273, 6.804, 12.361], [8.763, 8.532, 0.203], [4.148, 12.804, 4.793], [6.512, 13.532, 1.78], [12.006, 11.495, 6.64]], "Ge": [[7.137, 11.373, 3.718], [2.701, 6.773, 0.637], [6.201, 7.509, 6.553], [1.256, 10.247, 0.076], [2.902, 4.378, 12.483], [6.35, 4.379, 5.035], [13.056, 2.966, 2.943], [10.128, 11.303, 2.105], [13.754, 13.346, 0.182], [3.217, 9.366, 5.537], [11.561, 4.66, 9.775], [3.525, 13.86, 8.269], [11.936, 0.684, 5.763], [3.113, 5.745, 5.946]], "Se": [[4.884, 0.458, 3.226], [2.555, 11.438, 12.736], [4.702, 4.849, 11.049], [1.658, 12.801, 9.358], [5.272, 8.581, 4.659], [7.326, 8.091, 2.096], [2.117, 3.887, 7.08], [10.037, 13.504, 11.888], [12.425, 5.214, 3.363], [8.959, 10.919, 14.217], [0.945, 0.933, 0.933], [13.923, 4.846, 9.572], [9.035, 10.502, 10.347], [0.251, 11.713, 1.703], [11.225, 10.034, 11.193], [6.94, 0.384, 13.946], [13.715, 12.958, 12.17], [4.986, 6.209, 0.471], [12.577, 12.869, 4.776], [7.885, 6.077, 5.714], [11.041, 6.161, 11.53], [13.441, 8.455, 2.833], [2.691, 8.989, 1.473], [5.5, 12.667, 8.86], [11.13, 2.073, 3.995], [1.52, 6.287, 12.881], [2.991, 0.198, 6.096], [10.785, 2.491, 10.232], [1.619, 7.548, 5.478], [13.506, 1.625, 7.322], [5.706, 11.278, 1.864], [11.602, 13.883, 1.181], [6.205, 12.034, 5.771], [13.707, 9.018, 13.333], [2.494, 11.126, 4.157], [12.293, 2.498, 13.077], [5.954, 2.598, 6.539], [6.196, 11.85, 12.354], [9.463, 11.305, 6.682], [4.589, 6.24, 7.745], [6.868, 8.965, 8.347], [12.11, 12.784, 8.668], [3.717, 3.1, 0.109], [4.325, 5.044, 4.003], [9.754, 0.738, 6.755], [4.279, 8.677, 11.317], [11.058, 5.557, 7.623], [8.613, 13.237, 3.11], [1.395, 2.651, 11.759], [7.482, 1.191, 10.198], [3.531, 10.133, 7.734], [8.63, 9.412, 3.558], [7.898, 5.042, 9.655], [3.859, 1.725, 9.346], [10.844, 7.371, 0.471], [1.646, 5.475, 2.34], [8.391, 3.801, 13.386], [12.786, 9.263, 6.357], [0.476, 9.474, 9.642], [7.758, 7.058, 12.703], [0.804, 2.333, 4.047], [7.515, 3.116, 3.397]]}}, "run_times": ["melt and quench on a learned NEP in LAMMPS, and an anneal on PET-MAD-S 1.6, 6 runs (100 atoms): 705 to 1,237 s each on 4 vCPUs (AMD EPYC, Intel Xeon).", "r²SCAN+rVV10 relaxation in VASP, 6 runs (100 atoms): 417 to 2,350 s each on 16 vCPUs (AMD EPYC, Intel Xeon).", "r²SCAN response to a field in VASP, 4 runs (100 atoms): 1,750 to 2,297 s each on 16 vCPUs (AMD EPYC, Intel Xeon).", "r²SCAN+rVV10 force constants in VASP, 4 runs (100 atoms): 417 to 1,041 s each on 16 vCPUs (AMD EPYC, Intel Xeon).", "r²SCAN+rVV10 elastic constants in VASP, 6 runs (100 atoms): 791 to 1,282 s each on 16 vCPUs (AMD EPYC, Intel Xeon).", "HSE06 levels in VASP, 4 runs (100 atoms): 172 to 358 s each on 16 vCPUs (AMD EPYC, Intel Xeon).", "r²SCAN optical spectrum in VASP, 4 runs (100 atoms): 404 to 641 s each on 16 vCPUs (AMD EPYC, Intel Xeon)."]}